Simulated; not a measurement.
{"formula": "ZrMn2Al10", "space_group": "Cmcm", "property": "relaxed structure and formation energy", "method": {"name": "r²SCAN", "program": "dft", "known_error": "On magnetic metals in our tests, it missed measured formation enthalpies by 0.08 eV per atom and volumes by 2% on average."}, "notes": ["A learned potential took the relaxation's first steps, and DFT finished it. No distortion of lower symmetry was looked for, except any that an order of spins or orbitals brings, so the crystal may be unstable against one.", "The hull is built from a list of measured and predicted phases of these elements, in the same method. Most of those were relaxed by a learned potential and then loosely by DFT, which in a few left the potential's cell as it was.", "In our tests the cohesive energies of 22 transition metals missed by 0.4 eV per atom on average, and a compound carries its elements' errors in proportion.", "The states at the Fermi level are averaged over about 0.1 eV.", "A label such as Al1 counts that element's sites, in the structure's order.", "The formation energy is relative to ω-Zr (lower in r²SCAN than its usual form), antiferromagnetic δ-Mn (lower in r²SCAN than its usual form) and fcc Al.", "Our list of phases has no other structure of this formula, so none was compared.", "r²SCAN can give a metal moments that are too large, or that the real one lacks, and can choose the wrong order."], "structure": {"cell": {"a": 8.892, "b": 10.131, "c": 8.923}, "sites": [["Zr", "4c", 0, 0.1364, 0.25], ["Mn", "8d", 0.25, 0.25, 0], ["Al", "8e", 0.2286, 0, 0], ["Al", "8f", 0, 0.1456, 0.5954], ["Al", "8f", 0, 0.3721, 0.0404], ["Al", "8g", 0.1545, 0.6308, 0.25], ["Al", "8g", 0.2239, 0.363, 0.25]], "relaxed_in": "r²SCAN", "before_relaxation": {"source": "a guess, made by putting other elements into a known structure and scaling its cell", "space_group": "Cmcm", "cell": {"a": 8.903, "b": 10.063, "c": 8.992}, "sites": [["Zr", "4c", 0, 0.1273, 0.25], ["Mn", "8d", 0.25, 0.25, 0], ["Al", "8e", 0.2281, 0, 0], ["Al", "8f", 0, 0.1583, 0.6004], ["Al", "8f", 0, 0.3777, 0.044], ["Al", "8g", 0.1514, 0.6306, 0.25], ["Al", "8g", 0.2282, 0.3666, 0.25]]}}, "values": {"formation_energy_eV_per_atom": -0.249, "energy_above_hull_meV_per_atom": 55, "cohesive_energy_eV_per_atom": 3.95, "band_gap_eV": 0.0, "states_at_fermi_level_per_eV_per_atom": 0.48, "unenhanced_sommerfeld_coefficient_mJ_per_K2_per_mol_of_atoms": 1.14, "density_g_per_cm3": 3.89, "volume_Å3_per_atom": 15.46, "magnetic_order": "antiferromagnetic", "kind_of_order_is_decided_in_this_method": true, "net_moment_μB_per_formula_unit": 0.0, "dimensions_of_bonding": 3, "is_polar": false, "nearest_neighbours_Å": {"Mn–Al": 2.52, "Al–Al": 2.59, "Zr–Al": 3.03}, "neighbours": {"Zr": "14 Al at 3.03 to 3.32 Å and 4 Mn at 3.35 Å", "Mn": "10 Al at 2.52 to 2.68 Å and 2 Zr at 3.35 Å [icosahedron]", "Al1": "2 Mn at 2.54 Å, 8 Al at 2.65 to 2.80 Å and 2 Zr at 3.32 Å [distorted icosahedron]", "Al2": "8 Al at 2.60 to 2.99 Å, 2 Mn at 2.60 Å and 2 Zr at 3.08 and 3.17 Å", "Al3 and Al5": "2 Mn at 2.52 to 2.57 Å, 8 Al at 2.59 to 2.93 Å and 1 Zr at 3.03 to 3.04 Å", "Al4": "9 Al at 2.59 to 2.99 Å, 2 Mn at 2.68 Å and 1 Zr at 3.07 Å"}, "lowest_mixture_of_other_formulas": [{"formula": "Mn3Al10", "space_group": "P6_3/mmc", "share_of_atoms": 0.667, "formation_energy_eV_per_atom": -0.214, "structure_is_from": "the Materials Project"}, {"formula": "ZrAl3", "space_group": "I4/mmm", "share_of_atoms": 0.308, "formation_energy_eV_per_atom": -0.525, "structure_is_from": "the Materials Project"}, {"formula": "Al", "share_of_atoms": 0.026}], "energy_above_that_mixture_meV_per_atom": 55}, "run_times": {"relaxation_and_ground_state": ["The learned potential PET-OMat, first guess at the structure, which DFT may not use (26 atoms): 13 s on 4 vCPUs (AMD EPYC).", "r²SCAN single point, 2 runs (26 atoms, 32 k-points, spin-polarised): 32 to 68 s each on 4 vCPUs.", "r²SCAN single point, 25 runs: from 6 s (26 atoms, 128 k-points, light settings) to 3.2 min (52 atoms, 128 k-points, spin-polarised) on 16 vCPUs, summing to 24 min.", "r²SCAN relaxation, 5 runs (spin-polarised): from 2.8 min (26 atoms, 108 k-points, 5 steps) to 14 min (52 atoms, 72 k-points, 5 steps) on 16 vCPUs (Intel Xeon), summing to 33 min.", "r²SCAN single point with band energies (52 atoms, 128 k-points, bands at 63 k-points, spin-polarised): 5.8 min on 16 vCPUs (Intel Xeon).", "Together these used 17 vCPU-hours."]}}